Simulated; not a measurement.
{"material": "amorphous Sn₇₃Ga₂₁Zr₆ oxide", "nominal_atomic_percent": {"Ga": 7.25, "O": 65.46, "Sn": 25.22, "Zr": 2.07}, "how_its_cells_were_made": "The learned potential PET-MAD-S 1.6 cooled 6 melts of about 100 atoms (starting temperature 2900 to 3800 K) at 64 to 84 K/ps, with its pressure corrected to DFT's, to 45% of their starting temperature, and then to 300 K in a few ps. VASP, in r²SCAN+rVV10 without spin, then relaxed each glass's atoms and volume at 0 K. Springs kept the hot anions from pairing. So fast a quench leaves more disorder than a real glass has, and the composition may really crystallise or unmix.", "cells": 6, "density": {"method": "The volume that VASP's r²SCAN+rVV10 gave after the learned potential's quench.", "known_error": "It was 4% from the measured density (root mean square) in 45 oxide glasses and dense films.", "g_per_cm3": 6.39}, "thermal_conductivity": {"method": "Calculated by the harmonic theory of Allen and Feldman, in r²SCAN+rVV10 without spin, by our plane-wave PAW DFT code. That relaxed each cell's atoms again at its volume, to 0.003 eV/Å, and found its force constants by perturbation theory, at 500 eV and Γ. They were interpolated to 4×4×4 wavevectors, with the long-ranged forces of the Born charges. A mode's diffusivity sums its couplings to the others by the heat flux, and we gave that sum's delta function a Gaussian's standard deviation of 1.1 to 1.2 meV, which is four spacings of the lower half of the modes. The modes have Bose–Einstein statistics, and the structure is frozen at every temperature. Anharmonicity, the long free paths of sound waves, any electrons' heat and a film's interfaces are left out.", "known_error": "It usually reads low, and it failed its check on films. For about 55 bulk oxide glasses at room temperature, it gave a median 0.8 of the measured value, and 0.65 to 1.1 for eight in ten. About a quarter of those were measured as diffusivities, which we multiplied by our own heat capacities. For 19 oxide and nitride films the median was 0.8 too, but that range was 0.5 to 1.6, and it predicted the changes between one laboratory's films no better than assuming none. In–Zn and In–Ga–Zn oxides read 0.45 to 0.75, and no oxide of Hf or Zr could be checked. Other temperatures are nearly unchecked, and the cold values can be much lower still, as Si₃N₄'s was at 100 K.", "numerical_tests": "In tests on three to fourteen oxide cells each, other k-points, a higher cutoff or HSE06 moved the value at 300 K by under 2%. Twice the atoms moved Al₂O₃'s by 2%, and SiO₂'s by −1 ± 8%. VASP's force constants, with our own sum, agreed within 3% in two cells.", "cautions": ["Some of these results are doubtful; see the notes after them."], "at_300_k_w_per_m_k": 0.874, "its_standard_error_over_the_cells": 0.01, "by_cell_at_300_k_w_per_m_k": {"1": 0.906, "2": 0.848, "3": 0.867, "4": 0.922, "5": 0.829, "6": 0.871}, "thermal_diffusivity_at_300_k_mm2_per_s": 0.347, "by_temperature_w_per_m_k": {"100 K": 0.457, "150 K": 0.621, "200 K": 0.735, "250 K": 0.816, "300 K": 0.874, "400 K": 0.945, "500 K": 0.984, "600 K": 1.01}, "notes_on_the_results": {"cautions": ["In cell 5, some interpolated modes away from Γ are imaginary, and are left out."]}}, "minimum_thermal_conductivity": {"method": "Cahill and Pohl's formula, for comparison, with the speeds of sound from Voigt's averages of VASP's r²SCAN+rVV10 elastic constants. For those a learned potential proposed how the ions follow a strain.", "known_error": "For about 75 oxides and nitrides, the value at 300 K was a median 1.0 times the measured one, and 0.7 to 1.6 for eight in ten. Such cells' Young's moduli average about a fifth under the measured ones, so the speeds are probably a tenth low.", "longitudinal_and_transverse_speeds_km_per_s": [5.52, 2.84], "at_300_k_w_per_m_k": 1.0, "at_high_temperature_w_per_m_k": 1.2}, "thermodynamics": {"method": "Our harmonic sums over the same r²SCAN+rVV10 modes of our DFT code, at constant volume.", "known_error": "They weren't checked against measurements. They leave out anharmonicity, expansion, the glass transition and the configurational entropy.", "heat_capacity_j_per_g_k": {"100 K": 0.16, "150 K": 0.243, "200 K": 0.309, "250 K": 0.358, "300 K": 0.395, "400 K": 0.441, "500 K": 0.468, "600 K": 0.484}, "vibrational_entropy_at_300_k_j_per_k_and_mole_of_atoms": 19.3, "zero_point_energy_mev_per_atom": 69.5}, "vibrations": {"method": "Our sums over the same harmonic r²SCAN+rVV10 modes and Allen–Feldman diffusivities of our DFT code, with the cells pooled. A participation ratio is 1 where all atoms share a mode's energy equally.", "known_error": "They weren't checked against measurements. In four cells of various glasses, VASP's wavenumbers agreed within about 5 cm⁻¹ (root mean square). So small a cell describes the lowest band poorly, and overstates a localised mode's participation ratio.", "columns": ["per cent of the modes", "their mean diffusivity in mm²/s", "per cent of the conductivity at 300 K", "their mean participation ratio at Γ", "per cent of the infrared intensity at Γ, by the Born charges of every cell"], "by_wavenumber_per_cm": {"0 to 50": [1.2, 1.125, 5.3, 0.17, 0.2], "50 to 100": [6.4, 0.568, 13.8, 0.27, 1.1], "100 to 150": [9.7, 0.46, 16.7, 0.31, 1.9], "150 to 200": [9.5, 0.426, 14.7, 0.38, 3.4], "200 to 250": [9.5, 0.355, 11.8, 0.41, 6.5], "250 to 300": [8.4, 0.287, 8.1, 0.4, 9.5], "300 to 350": [6.9, 0.247, 5.4, 0.37, 9.2], "350 to 400": [5.7, 0.213, 3.6, 0.31, 8.4], "400 to 450": [5.7, 0.235, 3.7, 0.27, 11.0], "450 to 500": [6.3, 0.261, 4.2, 0.28, 12.0], "500 to 550": [6.3, 0.274, 4.0, 0.27, 11.0], "550 to 600": [5.5, 0.265, 3.1, 0.26, 9.9], "600 to 650": [5.0, 0.254, 2.4, 0.24, 5.5], "650 to 700": [4.9, 0.231, 2.0, 0.2, 4.4], "700 to 750": [4.5, 0.147, 1.0, 0.15, 2.8], "750 to 800": [3.2, 0.078, 0.3, 0.07, 2.1], "800 to 850": [1.2, 0.039, 0.1, 0.04, 0.7], "850 to 900": [0.2, 0.013, 0.0, 0.01, 0.4]}}, "dielectric_response": {"method": "Perturbation theory in r²SCAN+rVV10 by our DFT code, on a shifted 2×2×2 mesh, with the ions' part from the harmonic modes at Γ. One soft mode can dominate that part in a cell, so these are medians over every cell.", "known_error": "These weren't themselves checked against measurements. In 356 oxide cells both constants were a median 2% above those of a method in VASP, whose static constant erred by about 25% against measured oxides. That one was 1.6 to 1.8 times too high for five of nine films with much La or Zr, and only 0.4 to 0.6 of the four highest measured constants, those of Nb₂O₅, SrTa₂O₆, LaLuO₃ and a bismuth borate.", "electronic_dielectric_constant": 4.27, "static_dielectric_constant": 15.8, "mean_born_charges_e": {"Ga": 3.15, "O": -2.11, "Sn": 4.16, "Zr": 5.01}}, "run_times": ["r²SCAN+rVV10 relaxation, perturbation theory with a field and Allen–Feldman sums in our DFT code, 6 runs (96 to 104 atoms): 598 to 773 s each on 16 vCPUs (AMD EPYC)."]}